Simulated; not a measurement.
{"formula": "RbNa2BO3", "space_group": "Pmmn", "property": "point defect", "of": {"defect": "Ba on Rb's site"}, "method": {"name": "HSE06 supercell at one k-point, with the atoms held where r²SCAN left them after a search in PBEsol, and corrected for its size", "program": "VASP 6.6.1, with our DFT code for the band gap and the permittivities, and pydefect 0.10.1 for the correction"}, "notes": ["Charges from +1 to −1 were calculated, in a supercell of 56 atoms whose images lie 10.0 Å apart. There, at one mean-value k-point, away from Γ, VASP relaxed ten defect structures with PBEsol, and then, with r²SCAN, the best at each charge that the defect held. A relaxation stops, often at its first step in the second functional, once it is predicted to gain under 4 meV more in the first or 8 meV in the second, and that gain is counted. One that runs out of steps may have up to 50 meV left. The size correction (after Kumagai and Oba) uses a static permittivity of 6.0 to 7.1 by axis.", "Only the nearest neighbours are listed, so longer bonds may be left out.", "The remaining notes are on the crystal's structure and ground state.", "The gap in r²SCAN is typically 20 to 30% too narrow, by our tests."], "caution": "Some of these results are doubtful; see the notes after them.", "structure": {"origin_choice": 2, "cell": {"a": 5.668, "b": 6.084, "c": 5.526}, "sites": [["Rb", "2a", 0.25, 0.25, 0.1104], ["Na", "4e", 0.25, 0.5187, 0.6343], ["B", "2b", 0.25, 0.75, 0.2133], ["O", "2b", 0.25, 0.75, 0.9639], ["O", "4f", 0.5398, 0.25, 0.655]], "relaxed_in": "r²SCAN", "starting_structure": "a measured one from the Crystallography Open Database"}, "values": {"host_band_gap_eV": 4.85, "stable_charges": [1, 0], "further_charges_may_be_stable": true, "transition_levels": [{"charges": "+1/0", "above_valence_band_eV": null, "below_conduction_band_eV": null}]}, "ground_state": {"method": "r²SCAN", "program": "our DFT code", "energy_above_hull_meV_per_atom": 0, "magnetic_order": "none"}, "notes_on_the_results": {"notes": ["VASP then ran HSE06 on two of the defect's structures and on the perfect cell, with the atoms held. Those are the states that were stable in r²SCAN or might become so, and the hybrid hasn't tested any other charge. The valence-band top is the perfect cell's highest level, moved by r²SCAN's step from its k-point to the true top, and the gap of 4.9 eV is HSE06's by our DFT code.", "As the Fermi level rises through the gap, the defect's charge goes from +1 to 0. (+1/0) isn't settled: at a charge of 0, the study in r²SCAN, with self-interaction taken out, traps its electron, and the hybrid binds it less than that study does, and by under 0.6 eV if at all, on a structure from that study. It isn't known whether the defect can turn negative.", "Counting from the valence-band top, the study from r²SCAN's energies, in the same gap, has (+1/0) at 4.17 eV. That study's energy at a charge of 0 isn't plain r²SCAN's, whose self-interaction tends to spread a carrier. The trapped electron's energy is taken from its orbital, as calculated in the same structure without that carrier. Not all of that study's levels are settled.", "At a charge of +1, it has 8 O at 2.75 to 3.53 Å, 4 B at 3.07 to 3.23 Å and 8 Na at 3.11 to 3.57 Å, where Rb had 8 O at 2.86 to 3.43 Å, 4 B at 3.09 to 3.35 Å and 8 Na at 3.10 to 3.46 Å.", "With self-interaction taken out, the study in r²SCAN traps an electron 0.68 eV from the conduction-band bottom, at a charge of 0. Methods can differ by half an eV or more on such a carrier, even on one structure.", "At a charge of −1 the extra electrons spread widely from each of the search's usual starting structures that settled in PBEsol, whose conduction band lies too low. So four distorted starting structures were relaxed again at a k-point where that band lies 0.85 eV higher. None gave a settled structure with those electrons localised in the gap. A DX centre isn't ruled out.", "These further numbers aren't settled. A state at a charge of 0 isn't counted, since a carrier is bound less than in r²SCAN with its self-interaction taken out. If it is counted, then by HSE06's own states, at +1 and 0, (+1/0) lies 0.18 eV inside the conduction band.", "No starting structure put a second electron into the first one's distortion, so a state with two may lie lower than any here, which would deepen its level or add one.", "HSE06 often makes so wide a gap too narrow, by a few tenths of an eV or, in the widest, by over 2 eV, so levels may lie further from one edge or both than is given, and one just inside the true gap may be missed."], "on_the_method": {"known_error": "Twenty donors' levels were 0.13 eV from measured ones on average, but the eight deeper than 0.1 eV were 0.3 off and the worst 1.2."}}, "run_times": {"this_property": ["Our DFT code, r²SCAN single point (14 atoms, 54 k-points): 8 s on 4 vCPUs (AMD EPYC).", "Our DFT code, HSE06 single point (14 atoms, 36 k-points): 22 s on 16 vCPUs (AMD EPYC).", "Our DFT code, r²SCAN single point with band energies (14 atoms, 108 k-points, bands at 4 k-points): 9 s on 4 vCPUs (AMD EPYC).", "Our DFT code, r²SCAN DFPT Γ-point phonons, permittivity and Born charges with their ground state (14 atoms, 54 k-points, further k-points of its own for the field's response): 25 s on 16 vCPUs (AMD EPYC).", "pydefect, finite-size charge corrections, 14 runs: 2 to 4 s each on 4 vCPUs (AMD EPYC), summing to 34 s.", "Its runs, timed or not, include those on the perfect crystal, and the semilocal search for the defect's structures."]}}